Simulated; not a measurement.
{"formula": "Ba2Mg15Al2", "space_group": "R-3m", "property": "optical response and colour of a metal", "method": {"name": "r²SCAN", "program": "dft", "known_error": "In our tests on 21 metals, its reflectance near 633 nm missed the measured one by 4 percentage points in the median, but by 19 to 28 in copper, TiN and AuAl₂, and in an earlier test by 38 in VN."}, "notes": ["The spectrum is that of independent particles, without local fields or spin–orbit coupling. The free electrons' damping isn't calculated, but taken as 0.1 eV. The transitions between bands are smeared by 0.1 eV, and their lifetimes, which would smooth peaks and dips, are left out.", "A reflectance is a flat surface's at normal incidence, and the colour is that of its mirror reflection in daylight. They and ε are means over polarisations. The film is free-standing and has that mean ε, and the sunlight is AM1.5G. The sphere is far smaller than the wavelength, and a value for a range is a mean over photon energy.", "The lowest plasmon is taken as the first energy at which ε₁ rises through zero with an ε₂ under 2, or under 5 if that zero is sharp. The strongest peak of energy loss can lie far higher. Over 8 eV ε₁ often grazes zero, so the plasmon can be many eV wide, and another zero could have counted. Its energy hasn't been tested against measurement."], "values": {"unscreened_plasma_energy_of_free_electrons_eV": 3.01, "least_unscreened_plasma_energy_over_polarisations_eV": 2.78, "polarisation_of_plasmon_and_onset": "along c", "lowest_plasmon_eV": 10.33, "interband_onset_eV": null, "reflectance_percent": {"450 nm": 79, "550 nm": 78, "633 nm": 78, "650 nm": 78}, "permittivity_at_633_nm": {"ε1": -24, "ε2": 22}, "interband_ε2": {"0.5 eV": 99, "0.75 eV": 59, "1 eV": 61, "1.25 eV": 61, "1.5 eV": 49, "2 eV": 20, "3 eV": 6.1, "5 eV": 1.3}, "plasmonic_quality_−ε1/ε2_at_633_nm": 1.1, "colour_CIELAB": {"L*": 91, "a*": 0, "b*": 0, "C*": 0}, "sunlight_absorbed_by_an_opaque_piece_percent": 24, "daylight_through_a_10_nm_film_percent": 19, "width_of_hyperbolic_range_eV": 0.0, "absorption_of_a_small_sphere_in_water_um2_per_um3": {"400 to 700 nm": 10, "700 to 1350 nm": 2.5}, "mean_interband_ε2_from_800_to_2500_nm": 62}, "structure": {"cell": {"a": 10.475, "c": 15.34}, "sites": [["Ba", "6c", 0, 0, 0.3322], ["Mg", "9d", 0.5, 0, 0.5], ["Mg", "18f", 0.2886, 0, 0], ["Mg", "18h", 0.1685, 0.8315, 0.4889], ["Al", "6c", 0, 0, 0.0906]], "relaxed_in": "r²SCAN", "starting_structure": "a calculated one from the Alexandria database"}, "ground_state": {"method": "r²SCAN", "program": "dft", "energy_above_hull_meV_per_atom": 27, "magnetic_order": "none"}, "notes_on_the_results": {"notes": ["The free electrons' plasma energy is 3.01 eV (2.8 across c and 3.4 along c). The plasmon is given for light polarised along c, where the crystal conducts best. That polarisation's ε₁ first rises through zero at 0.86 eV, but with an ε₂ of 44 that is too damped to count as a plasmon. The lowest zero that is sharp, or has little loss, is the plasmon at 10.33 eV.", "For light polarised along c, the ε₂ of the transitions between bands is already over 1 at 0.3 eV, the lowest energy that is looked at, so no onset is given. A clear window, in which it stays under 1 just above the plasmon, is looked for only where the plasmon lies under 5 eV.", "The absorption of a small sphere of it in water has no strong, clear peak between 0.5 and 5 eV, but rises to 390 μm² per μm³ by 5 eV. The sphere's plasmon needs ε₁ near −3.5 and a small ε₂.", "From 1.07 eV to 1.21 eV, ε₁ is negative for one polarisation and positive for another, and that is the widest of several such stretches. But to count as hyperbolic it has to be larger in size than ε₂ in both, and no such range is 0.05 eV wide. Within that stretch it comes nearest at 1.13 eV, where ε is −5.5 + 70i across c and 3.4 + 54i along c."]}, "run_times": {"this_property": ["r²SCAN single point with independent-particle optics (19 atoms, 175 k-points, 233 bands, k·p interpolation between the k-points): 59 s on 16 vCPUs (AMD EPYC)."]}}